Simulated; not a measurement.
{"material": "amorphous TiO₂ on InP", "family": "amorphous insulators on silicon, germanium and other cubic channels", "design": {"channel": "InP", "host": "Ti", "guest": null, "share": 0.1, "nitrogen": 0}, "what": "one periodic stack of amorphous TiO₂ and InP(001), with two interfaces", "formula": "In48Ti48O108P40", "method": "A stack is periodic, with two abrupt interfaces on InP(001), and has no native oxide, interlayer, hydrogen or fixed charge. Both of the channel's faces end in In. The insulator has just enough extra anions to take the electrons of the faces' cut bonds. The insulator was melted and quenched between the faces by the learned potential PET-MAD, with every mass set to 25 u, under restraints that keep the channel whole, its back bonds free of anions, the anions apart and the film unpolarised. Then r²SCAN relaxed it for up to about eight steps at one k-point, with the channel's inner planes held, and lined up the two sides by the potentials at their atoms. The insulator's edges are medians over 6 cells of the glass alone, which PET-MAD quenched and r²SCAN relaxed. They are from PBE0 with 1/ε∞ of exact exchange, in one snapshot of PET-MAD's zero-point and 300 K vibrations. The channel's edges are HSE06's at r²SCAN's lattice, with the valence edge raised as spin–orbit coupling raises r²SCAN's. The code is our DFT code, but for the channel's lattice and spin–orbit shift and the glass's ε∞, which are VASP's.", "check_against_measurements": {"summary": "This method failed its check, against internal photoemission from one group on 12 channels and photoemission from seven groups on silicon. Between channels, a change in the insulator's conduction edge over the channel's valence edge was 0.68 eV off (root mean square), where 0.5 was allowed and predicting no change gives 0.70. A change of insulator was 0.69 eV off for electrons, against 0.64, and 0.87 for holes, against 0.92. Without silica, both were about twice as far off as predicting no change. Against internal photoemission, the conduction edges of insulators other than silica lay 0.5 eV too low on silicon, on average, and 0.5 eV too high on germanium. Barriers for holes were 0.7 eV too high on average, and Al₂O₃'s and HfO₂'s on silicon 0.9 to 2.3 eV too high. Nine of the alloy channels weren't compared, SiGe among them. The channel's gap, which the barrier for electrons subtracts, is unchecked, as are the density, the permittivity and the bonds.", "properties": {}}, "caveats": ["The potential feels no long-range field, and it sets where the ions near the interface end up, and so the interface's dipole. Melting eight pairs again in r²SCAN moved their mean barriers by up to 0.7 eV, and the standard errors leave that out.", "A stack has a gap if r²SCAN gives it over 0.3 eV at its one k-point. The others are averaged in, and the mean is unsound if they are the majority.", "By our own rule, a cell is partly crystallised if its cations' strongest Bragg peak is over half a perfect crystal's. Glassy ones have 0.15 to 0.4 of it, and some lie between.", "The hybrid's gaps of these glasses can miss those of real films by about 2 eV either way. Silica's is 9.9 eV against a measured 8.9 (Afanas'ev and Stesmans, 2000)."], "this_stack": {"electron_barrier_ev": 1.451, "hole_barrier_ev": 1.881, "r2scan_gap_at_one_k_point_ev": 1.789}, "mean_of_all_stacks": {"electron_barrier_ev": 1.277, "hole_barrier_ev": 2.055, "percent_with_a_gap": 100.0}, "partly_crystallised": false, "strongest_bragg_peak_of_the_cations": 0.204, "mean_atom_of_the_channel_faces": {"bonds_to_insulator_anions": 2.375, "bonds_to_insulator_cations": 0.312, "bonds_along_the_face": 0.0, "share_with_under_four_bonds": 0.0}, "largest_force_left_ev_angstrom": 0.227, "quench_ps": 14.1, "structure_from_learned_potential": {"lattice_angstrom": [[11.81, 0.0, 0.0], [0.0, 11.81, 0.0], [0.0, 0.0, 32.039]], "sites_fractional": [["In", 0.0219, 0.0411, 0.4651], ["In", 0.2547, 0.2598, 0.4461], ["In", 0.0026, 0.5204, 0.4559], ["In", 0.2358, 0.7356, 0.451], ["In", 0.4727, 0.942, 0.4625], ["In", 0.7762, 0.2755, 0.4603], ["In", 0.4997, 0.4967, 0.4572], ["In", 0.7501, 0.7257, 0.471], ["P", 0.1204, 0.3853, 0.4075], ["P", 0.3813, 0.1084, 0.4178], ["P", 0.1199, 0.8895, 0.4173], ["P", 0.3767, 0.6216, 0.4101], ["P", 0.6288, 0.3716, 0.4148], ["P", 0.8761, 0.1264, 0.416], ["P", 0.6314, 0.862, 0.419], ["P", 0.8664, 0.6299, 0.4135], ["In", 0.998, 0.2491, 0.3675], ["In", 0.2497, 0.9996, 0.3681], ["In", 0.9988, 0.7551, 0.3698], ["In", 0.2523, 0.5022, 0.3653], ["In", 0.5011, 0.2446, 0.3696], ["In", 0.7467, 0.9966, 0.3713], ["In", 0.5044, 0.7515, 0.3686], ["In", 0.7485, 0.4996, 0.3678], ["P", 0.125, 0.125, 0.3225], ["P", 0.375, 0.375, 0.3225], ["P", 0.125, 0.625, 0.3225], ["P", 0.375, 0.875, 0.3225], ["P", 0.625, 0.125, 0.3225], ["P", 0.875, 0.375, 0.3225], ["P", 0.625, 0.625, 0.3225], ["P", 0.875, 0.875, 0.3225], ["In", 0.0, 0.0, 0.2765], ["In", 0.25, 0.25, 0.2765], ["In", 0.0, 0.5, 0.2765], ["In", 0.25, 0.75, 0.2765], ["In", 0.5, 0.0, 0.2765], ["In", 0.75, 0.25, 0.2765], ["In", 0.5, 0.5, 0.2765], ["In", 0.75, 0.75, 0.2765], ["P", 0.125, 0.375, 0.2304], ["P", 0.375, 0.125, 0.2304], ["P", 0.125, 0.875, 0.2304], ["P", 0.375, 0.625, 0.2304], ["P", 0.625, 0.375, 0.2304], ["P", 0.875, 0.125, 0.2304], ["P", 0.625, 0.875, 0.2304], ["P", 0.875, 0.625, 0.2304], ["In", 0.0, 0.25, 0.1843], ["In", 0.25, 0.0, 0.1843], ["In", 0.0, 0.75, 0.1843], ["In", 0.25, 0.5, 0.1843], ["In", 0.5, 0.25, 0.1843], ["In", 0.75, 0.0, 0.1843], ["In", 0.5, 0.75, 0.1843], ["In", 0.75, 0.5, 0.1843], ["P", 0.125, 0.125, 0.1382], ["P", 0.375, 0.375, 0.1382], ["P", 0.125, 0.625, 0.1382], ["P", 0.375, 0.875, 0.1382], ["P", 0.625, 0.125, 0.1382], ["P", 0.875, 0.375, 0.1382], ["P", 0.625, 0.625, 0.1382], ["P", 0.875, 0.875, 0.1382], ["In", 0.0042, 0.9976, 0.0887], ["In", 0.2449, 0.2527, 0.0912], ["In", 0.0051, 0.4994, 0.0924], ["In", 0.2477, 0.7517, 0.0878], ["In", 0.4973, 0.0033, 0.0944], ["In", 0.7501, 0.2434, 0.0919], ["In", 0.497, 0.5008, 0.094], ["In", 0.762, 0.7424, 0.0938], ["P", 0.123, 0.3786, 0.0433], ["P", 0.3776, 0.1285, 0.0483], ["P", 0.1329, 0.8817, 0.0372], ["P", 0.3696, 0.6104, 0.0434], ["P", 0.6242, 0.3775, 0.0491], ["P", 0.8582, 0.106, 0.0433], ["P", 0.6285, 0.872, 0.0555], ["P", 0.8935, 0.6313, 0.0456], ["In", 0.965, 0.2642, 0.0099], ["In", 0.2861, 0.9983, 0.9944], ["In", 0.0029, 0.7546, 0.988], ["In", 0.2393, 0.4992, 0.9879], ["In", 0.479, 0.2783, 0.0055], ["In", 0.7313, 0.9639, 0.9951], ["In", 0.5337, 0.7151, 0.0148], ["In", 0.7636, 0.4962, 0.0088], ["O", 0.6583, 0.0402, 0.5957], ["O", 0.6762, 0.3629, 0.6882], ["O", 0.5111, 0.6995, 0.5587], ["O", 0.8569, 0.8808, 0.5842], ["Ti", 0.8598, 0.0234, 0.7128], ["Ti", 0.4707, 0.8365, 0.9211], ["O", 0.0109, 0.0075, 0.529], ["O", 0.0182, 0.2177, 0.8], ["O", 0.4911, 0.9348, 0.8814], ["O", 0.7053, 0.4854, 0.7603], ["O", 0.8666, 0.1198, 0.8451], ["O", 0.2147, 0.5271, 0.9203], ["Ti", 0.3748, 0.289, 0.9163], ["O", 0.5993, 0.7362, 0.8969], ["O", 0.0164, 0.2392, 0.9505], ["O", 0.1211, 0.6314, 0.4795], ["O", 0.715, 0.0897, 0.7065], ["O", 0.2094, 0.107, 0.5637], ["Ti", 0.9055, 0.2954, 0.6084], ["O", 0.2752, 0.9789, 0.656], ["O", 0.8406, 0.9405, 0.6629], ["Ti", 0.117, 0.9263, 0.6727], ["O", 0.5157, 0.2018, 0.5455], ["O", 0.6294, 0.1196, 0.8705], ["Ti", 0.6782, 0.713, 0.8449], ["O", 0.6037, 0.6278, 0.4814], ["Ti", 0.1732, 0.2818, 0.6632], ["O", 0.4745, 0.0262, 0.6983], ["O", 0.8892, 0.4219, 0.7163], ["O", 0.2113, 0.3027, 0.9059], ["Ti", 0.4445, 0.727, 0.7713], ["Ti", 0.0587, 0.1484, 0.7473], ["O", 0.1002, 0.0736, 0.8744], ["O", 0.16, 0.2252, 0.716], ["Ti", 0.7093, 0.7328, 0.9425], ["O", 0.3187, 0.4815, 0.8169], ["Ti", 0.1049, 0.6174, 0.5428], ["O", 0.8767, 0.8373, 0.4927], ["O", 0.1506, 0.4305, 0.5183], ["O", 0.1028, 0.0368, 0.7811], ["O", 0.8982, 0.1708, 0.7366], ["O", 0.0904, 0.5048, 0.8448], ["Ti", 0.8011, 0.0024, 0.6118], ["O", 0.7567, 0.6456, 0.5334], ["Ti", 0.8466, 0.5622, 0.5726], ["O", 0.349, 0.3867, 0.4745], ["Ti", 0.7286, 0.4457, 0.818], ["Ti", 0.8856, 0.335, 0.9196], ["O", 0.8193, 0.8134, 0.9761], ["O", 0.5839, 0.4593, 0.8334], ["O", 0.8228, 0.186, 0.9256], ["Ti", 0.0161, 0.0581, 0.8297], ["Ti", 0.049, 0.317, 0.5104], ["O", 0.4241, 0.9715, 0.954], ["Ti", 0.3747, 0.7476, 0.543], ["O", 0.1516, 0.6569, 0.9772], ["O", 0.8534, 0.9299, 0.7552], ["O", 0.664, 0.6138, 0.9766], ["O", 0.7608, 0.306, 0.5926], ["O", 0.3255, 0.3448, 0.5646], ["O", 0.0486, 0.7773, 0.9203], ["Ti", 0.8235, 0.5629, 0.7225], ["O", 0.8429, 0.3686, 0.9775], ["O", 0.5173, 0.4967, 0.6656], ["O", 0.0971, 0.5903, 0.7755], ["Ti", 0.8734, 0.7668, 0.6445], ["Ti", 0.1056, 0.4299, 0.894], ["O", 0.3158, 0.8609, 0.5755], ["O", 0.1064, 0.9809, 0.6125], ["O", 0.0237, 0.8182, 0.6575], ["O", 0.079, 0.2122, 0.6264], ["O", 0.7373, 0.2737, 0.803], ["O", 0.6493, 0.8539, 0.7191], ["Ti", 0.5343, 0.057, 0.5636], ["O", 0.218, 0.6872, 0.8612], ["O", 0.3591, 0.3721, 0.9714], ["O", 0.6866, 0.5299, 0.5951], ["O", 0.5128, 0.6487, 0.7292], ["O", 0.1177, 0.5859, 0.5997], ["O", 0.1322, 0.6298, 0.6898], ["Ti", 0.4066, 0.2529, 0.5978], ["O", 0.9001, 0.4256, 0.805], ["O", 0.0372, 0.7974, 0.7546], ["Ti", 0.9534, 0.8627, 0.5388], ["O", 0.9269, 0.3636, 0.4787], ["O", 0.7671, 0.5861, 0.8356], ["Ti", 0.6249, 0.4311, 0.6377], ["Ti", 0.4524, 0.3955, 0.8186], ["O", 0.4886, 0.2459, 0.8105], ["Ti", 0.1996, 0.6898, 0.9183], ["Ti", 0.6008, 0.0021, 0.7289], ["Ti", 0.6092, 0.5812, 0.5398], ["O", 0.966, 0.7032, 0.837], ["O", 0.3349, 0.7588, 0.9295], ["O", 0.7175, 0.7656, 0.6448], ["O", 0.0023, 0.2964, 0.8763], ["Ti", 0.217, 0.5895, 0.8172], ["O", 0.8978, 0.1099, 0.5986], ["O", 0.7287, 0.2007, 0.5144], ["O", 0.3644, 0.8097, 0.4886], ["O", 0.0741, 0.7675, 0.5441], ["O", 0.1143, 0.4211, 0.6628], ["O", 0.8716, 0.2517, 0.6619], ["O", 0.8657, 0.9433, 0.9022], ["Ti", 0.8114, 0.2927, 0.7089], ["O", 0.8136, 0.7153, 0.9003], ["O", 0.5458, 0.7148, 0.8132], ["O", 0.6609, 0.4229, 0.5224], ["O", 0.5414, 0.3287, 0.6065], ["O", 0.9072, 0.6336, 0.6763], ["O", 0.2782, 0.6199, 0.5391], ["O", 0.6057, 0.0529, 0.7819], ["O", 0.1986, 0.1002, 0.9557], ["O", 0.7987, 0.3662, 0.8741], ["Ti", 0.5005, 0.0755, 0.9128], ["Ti", 0.7711, 0.0714, 0.8981], ["O", 0.6943, 0.6019, 0.6951], ["Ti", 0.6192, 0.1725, 0.8163], ["O", 0.5815, 0.819, 0.9653], ["O", 0.464, 0.5058, 0.5241], ["O", 0.2223, 0.8425, 0.7083], ["Ti", 0.0638, 0.1064, 0.5813], ["O", 0.383, 0.1449, 0.8899], ["O", 0.0289, 0.0288, 0.7017], ["O", 0.5191, 0.9591, 0.5229], ["Ti", 0.93, 0.8134, 0.8833], ["Ti", 0.6081, 0.7438, 0.6846], ["O", 0.4295, 0.8649, 0.7495], ["O", 0.667, 0.0245, 0.9402], ["O", 0.4679, 0.8034, 0.666], ["O", 0.3186, 0.2649, 0.6433], ["O", 0.5034, 0.2124, 0.947], ["O", 0.9748, 0.9053, 0.832], ["O", 0.8778, 0.6497, 0.7657], ["O", 0.9065, 0.6779, 0.5986], ["Ti", 0.3183, 0.4538, 0.5261], ["Ti", 0.0509, 0.5554, 0.649], ["O", 0.9947, 0.2581, 0.557], ["O", 0.2876, 0.6866, 0.7738], ["O", 0.962, 0.5481, 0.5318], ["Ti", 0.8985, 0.2753, 0.831], ["Ti", 0.5723, 0.4945, 0.7238], ["Ti", 0.9668, 0.5693, 0.8091], ["Ti", 0.1238, 0.1745, 0.9178], ["Ti", 0.3811, 0.9016, 0.6944], ["Ti", 0.1532, 0.7131, 0.7362], ["O", 0.4802, 0.4301, 0.7587], ["O", 0.7694, 0.8147, 0.8227], ["O", 0.4099, 0.0818, 0.5986], ["O", 0.1145, 0.1949, 0.4822], ["Ti", 0.6551, 0.2921, 0.5495], ["O", 0.4252, 0.3761, 0.8783], ["O", 0.9237, 0.4505, 0.6114], ["Ti", 0.2711, 0.9931, 0.5983], ["Ti", 0.9112, 0.8125, 0.7891], ["O", 0.9872, 0.4658, 0.9244]]}, "structure_after_r2scan": {"lattice_angstrom": [[11.81, 0.0, 0.0], [0.0, 11.81, 0.0], [0.0, 0.0, 32.039]], "sites_fractional": [["In", 0.0276, 0.0378, 0.4651], ["In", 0.264, 0.268, 0.4497], ["In", 0.999, 0.5215, 0.4617], ["In", 0.2359, 0.7309, 0.4531], ["In", 0.4688, 0.9383, 0.4622], ["In", 0.7767, 0.2702, 0.458], ["In", 0.504, 0.5, 0.4619], ["In", 0.7467, 0.7278, 0.4684], ["P", 0.1231, 0.3891, 0.411], ["P", 0.3824, 0.1115, 0.4188], ["P", 0.1238, 0.8868, 0.4179], ["P", 0.3777, 0.6191, 0.4116], ["P", 0.6289, 0.3754, 0.4152], ["P", 0.88, 0.1223, 0.4157], ["P", 0.6287, 0.8641, 0.4178], ["P", 0.8692, 0.6277, 0.4143], ["In", 0.0021, 0.2525, 0.3688], ["In", 0.2517, 0.0022, 0.3686], ["In", 0.9995, 0.7547, 0.3703], ["In", 0.2524, 0.5023, 0.3659], ["In", 0.5024, 0.2463, 0.3701], ["In", 0.7463, 0.9969, 0.3708], ["In", 0.5021, 0.7499, 0.3688], ["In", 0.7493, 0.4999, 0.3679], ["P", 0.125, 0.125, 0.3225], ["P", 0.375, 0.375, 0.3225], ["P", 0.125, 0.625, 0.3225], ["P", 0.375, 0.875, 0.3225], ["P", 0.625, 0.125, 0.3225], ["P", 0.875, 0.375, 0.3225], ["P", 0.625, 0.625, 0.3225], ["P", 0.875, 0.875, 0.3225], ["In", 0.0, 0.0, 0.2765], ["In", 0.25, 0.25, 0.2765], ["In", 0.0, 0.5, 0.2765], ["In", 0.25, 0.75, 0.2765], ["In", 0.5, 0.0, 0.2765], ["In", 0.75, 0.25, 0.2765], ["In", 0.5, 0.5, 0.2765], ["In", 0.75, 0.75, 0.2765], ["P", 0.125, 0.375, 0.2304], ["P", 0.375, 0.125, 0.2304], ["P", 0.125, 0.875, 0.2304], ["P", 0.375, 0.625, 0.2304], ["P", 0.625, 0.375, 0.2304], ["P", 0.875, 0.125, 0.2304], ["P", 0.625, 0.875, 0.2304], ["P", 0.875, 0.625, 0.2304], ["In", 0.0, 0.25, 0.1843], ["In", 0.25, 0.0, 0.1843], ["In", 0.0, 0.75, 0.1843], ["In", 0.25, 0.5, 0.1843], ["In", 0.5, 0.25, 0.1843], ["In", 0.75, 0.0, 0.1843], ["In", 0.5, 0.75, 0.1843], ["In", 0.75, 0.5, 0.1843], ["P", 0.125, 0.125, 0.1382], ["P", 0.375, 0.375, 0.1382], ["P", 0.125, 0.625, 0.1382], ["P", 0.375, 0.875, 0.1382], ["P", 0.625, 0.125, 0.1382], ["P", 0.875, 0.375, 0.1382], ["P", 0.625, 0.625, 0.1382], ["P", 0.875, 0.875, 0.1382], ["In", 0.0024, 0.9993, 0.0888], ["In", 0.2434, 0.2538, 0.0912], ["In", 0.0035, 0.5006, 0.092], ["In", 0.2463, 0.7526, 0.0877], ["In", 0.4967, 0.0036, 0.0946], ["In", 0.7495, 0.2441, 0.092], ["In", 0.4942, 0.5033, 0.0936], ["In", 0.76, 0.7446, 0.0937], ["P", 0.1205, 0.3788, 0.0427], ["P", 0.3759, 0.1284, 0.0485], ["P", 0.1298, 0.8835, 0.0372], ["P", 0.3662, 0.6117, 0.0422], ["P", 0.6227, 0.3789, 0.0495], ["P", 0.8555, 0.1064, 0.0428], ["P", 0.6267, 0.8735, 0.0548], ["P", 0.8913, 0.6338, 0.0454], ["In", 0.961, 0.2662, 0.0094], ["In", 0.2824, 0.0002, 0.9946], ["In", 0.9975, 0.7583, 0.9883], ["In", 0.2327, 0.501, 0.9871], ["In", 0.4758, 0.28, 0.0065], ["In", 0.7283, 0.9672, 0.994], ["In", 0.5322, 0.7168, 0.0142], ["In", 0.7605, 0.499, 0.0089], ["O", 0.6533, 0.051, 0.5955], ["O", 0.6384, 0.3663, 0.6947], ["O", 0.5184, 0.7268, 0.5632], ["O", 0.8466, 0.8796, 0.5855], ["Ti", 0.8553, 0.0324, 0.7116], ["Ti", 0.466, 0.8374, 0.9202], ["O", 0.0028, 0.0141, 0.5295], ["O", 0.9979, 0.219, 0.7965], ["O", 0.4863, 0.9379, 0.8813], ["O", 0.6853, 0.4982, 0.7619], ["O", 0.8546, 0.1259, 0.8448], ["O", 0.2082, 0.5308, 0.9196], ["Ti", 0.3665, 0.2889, 0.9185], ["O", 0.594, 0.7379, 0.8961], ["O", 0.0105, 0.2372, 0.9496], ["O", 0.1182, 0.6348, 0.4843], ["O", 0.7065, 0.1115, 0.7091], ["O", 0.2048, 0.109, 0.5646], ["Ti", 0.9028, 0.304, 0.605], ["O", 0.2711, 0.9775, 0.6557], ["O", 0.8237, 0.9546, 0.6633], ["Ti", 0.1092, 0.9223, 0.6722], ["O", 0.51, 0.2166, 0.5487], ["O", 0.6198, 0.1254, 0.8708], ["Ti", 0.6673, 0.7102, 0.8435], ["O", 0.5967, 0.646, 0.4825], ["Ti", 0.1753, 0.2814, 0.664], ["O", 0.4656, 0.0304, 0.7007], ["O", 0.8569, 0.4132, 0.7127], ["O", 0.204, 0.3054, 0.906], ["Ti", 0.4313, 0.7259, 0.772], ["Ti", 0.0532, 0.1519, 0.7454], ["O", 0.0891, 0.0784, 0.8729], ["O", 0.1628, 0.2236, 0.7167], ["Ti", 0.7045, 0.7356, 0.9418], ["O", 0.2994, 0.4803, 0.8239], ["Ti", 0.0911, 0.6304, 0.5479], ["O", 0.8634, 0.8428, 0.4932], ["O", 0.1552, 0.4204, 0.5186], ["O", 0.0934, 0.0411, 0.7805], ["O", 0.9001, 0.1843, 0.7248], ["O", 0.0689, 0.5135, 0.8468], ["Ti", 0.7945, 0.0077, 0.611], ["O", 0.7542, 0.6275, 0.5306], ["Ti", 0.8312, 0.5423, 0.5698], ["O", 0.3587, 0.3925, 0.4812], ["Ti", 0.7139, 0.4492, 0.8183], ["Ti", 0.8782, 0.3354, 0.9198], ["O", 0.8141, 0.8156, 0.9756], ["O", 0.5732, 0.4771, 0.8367], ["O", 0.8162, 0.1877, 0.9261], ["Ti", 0.0039, 0.0639, 0.8281], ["Ti", 0.0512, 0.3099, 0.5089], ["O", 0.4196, 0.9723, 0.9539], ["Ti", 0.3742, 0.7387, 0.5439], ["O", 0.1447, 0.6589, 0.9768], ["O", 0.8461, 0.9466, 0.7562], ["O", 0.6609, 0.6169, 0.9767], ["O", 0.7926, 0.368, 0.5706], ["O", 0.345, 0.375, 0.571], ["O", 0.0414, 0.7826, 0.921], ["Ti", 0.8071, 0.5563, 0.7206], ["O", 0.8362, 0.3684, 0.9777], ["O", 0.4868, 0.5022, 0.6663], ["O", 0.0821, 0.5959, 0.7776], ["Ti", 0.8642, 0.7564, 0.6427], ["Ti", 0.0975, 0.4324, 0.8942], ["O", 0.3137, 0.8612, 0.5742], ["O", 0.1024, 0.9816, 0.6131], ["O", 0.0079, 0.8202, 0.6566], ["O", 0.0685, 0.218, 0.629], ["O", 0.7215, 0.2807, 0.8044], ["O", 0.6394, 0.862, 0.7207], ["Ti", 0.5295, 0.0677, 0.563], ["O", 0.2024, 0.6948, 0.8615], ["O", 0.3503, 0.369, 0.9731], ["O", 0.6622, 0.538, 0.5942], ["O", 0.51, 0.6549, 0.7297], ["O", 0.1031, 0.5967, 0.6046], ["O", 0.1193, 0.6322, 0.6937], ["Ti", 0.4175, 0.2651, 0.6003], ["O", 0.8856, 0.428, 0.8035], ["O", 0.0231, 0.8028, 0.7547], ["Ti", 0.939, 0.8732, 0.539], ["O", 0.927, 0.3572, 0.4786], ["O", 0.7676, 0.5873, 0.8352], ["Ti", 0.6086, 0.4562, 0.6444], ["Ti", 0.4399, 0.4068, 0.8249], ["O", 0.4759, 0.2584, 0.8137], ["Ti", 0.1923, 0.694, 0.919], ["Ti", 0.5951, 0.0122, 0.7293], ["Ti", 0.5953, 0.602, 0.5419], ["O", 0.9525, 0.7139, 0.8355], ["O", 0.3296, 0.7598, 0.9294], ["O", 0.7106, 0.7686, 0.6483], ["O", 0.9929, 0.3014, 0.8749], ["Ti", 0.1995, 0.592, 0.8196], ["O", 0.8917, 0.1155, 0.598], ["O", 0.7091, 0.2208, 0.5135], ["O", 0.3639, 0.8061, 0.4913], ["O", 0.0563, 0.7774, 0.5479], ["O", 0.13, 0.4238, 0.666], ["O", 0.806, 0.2647, 0.6489], ["O", 0.8552, 0.947, 0.9018], ["Ti", 0.7765, 0.281, 0.7019], ["O", 0.8084, 0.7193, 0.8994], ["O", 0.5304, 0.7139, 0.8144], ["O", 0.6039, 0.435, 0.5193], ["O", 0.5597, 0.3309, 0.6102], ["O", 0.8972, 0.6292, 0.6768], ["O", 0.255, 0.627, 0.5471], ["O", 0.589, 0.0609, 0.7824], ["O", 0.1964, 0.1019, 0.9548], ["O", 0.7902, 0.3713, 0.8748], ["Ti", 0.4932, 0.0767, 0.9136], ["Ti", 0.7625, 0.0751, 0.8976], ["O", 0.6775, 0.5859, 0.6885], ["Ti", 0.6042, 0.1799, 0.8174], ["O", 0.5771, 0.822, 0.9643], ["O", 0.4346, 0.5676, 0.5232], ["O", 0.2132, 0.8424, 0.7082], ["Ti", 0.061, 0.1089, 0.5835], ["O", 0.3754, 0.1484, 0.8907], ["O", 0.0243, 0.0261, 0.7015], ["O", 0.5189, 0.9771, 0.5204], ["Ti", 0.9244, 0.8177, 0.8832], ["Ti", 0.5972, 0.749, 0.6866], ["O", 0.4133, 0.8632, 0.7509], ["O", 0.6586, 0.0284, 0.9398], ["O", 0.461, 0.8066, 0.6667], ["O", 0.3203, 0.264, 0.6438], ["O", 0.4958, 0.2124, 0.9481], ["O", 0.9572, 0.9128, 0.8314], ["O", 0.8639, 0.649, 0.7634], ["O", 0.8814, 0.6619, 0.5985], ["Ti", 0.3089, 0.4685, 0.5295], ["Ti", 0.0455, 0.5487, 0.6525], ["O", 0.9986, 0.2559, 0.5565], ["O", 0.2763, 0.6829, 0.7754], ["O", 0.9609, 0.5406, 0.5334], ["Ti", 0.8865, 0.2814, 0.8307], ["Ti", 0.5528, 0.4945, 0.7273], ["Ti", 0.9451, 0.5751, 0.8092], ["Ti", 0.1186, 0.1749, 0.9172], ["Ti", 0.3731, 0.904, 0.6957], ["Ti", 0.1413, 0.7152, 0.7387], ["O", 0.4587, 0.4447, 0.7641], ["O", 0.7505, 0.8132, 0.819], ["O", 0.4062, 0.0869, 0.5983], ["O", 0.12, 0.1903, 0.4814], ["Ti", 0.6449, 0.3164, 0.549], ["O", 0.4235, 0.383, 0.8834], ["O", 0.9388, 0.4442, 0.6198], ["Ti", 0.2703, 0.9929, 0.598], ["Ti", 0.8973, 0.8193, 0.7882], ["O", 0.9844, 0.463, 0.9276]]}, "definitions": "The barrier for holes is the channel's valence edge less the insulator's, and that for electrons is the insulator's conduction edge less the channel's. By our own rule, the glass's valence edge passes over one filled level for every 20 anions, which in oxides usually puts it 0.2 to 0.7 eV under the highest, and with nitrogen can put it further. Its conduction edge passes over up to as many empty levels that are spread over fewer than ten atoms.", "run_times": ["r²SCAN and HSE06 on the channel's crystal in our DFT code (8 atoms): 28 s on 16 vCPUs (AMD EPYC).", "melt, quench and vibrations of the glass with PET-MAD, 6 runs (105 atoms): 1,273 to 3,228 s each on 4 vCPUs (AMD EPYC, Intel Xeon).", "r²SCAN relaxation of the glass in our DFT code, 6 runs (105 atoms): 143 to 1,404 s each on 16 vCPUs (AMD EPYC, Intel Xeon).", "levels of the glass in our DFT code, once with HSE06 and twice with dielectric-dependent PBE0, 6 runs (105 atoms): 282 to 732 s each on 16 vCPUs (AMD EPYC).", "melt and quench of the insulator on the channel with PET-MAD, 10 runs (244 atoms): 1,035 to 1,483 s each on 16 vCPUs (AMD EPYC).", "r²SCAN relaxation of the stack in our DFT code, 10 runs (244 atoms): 251 to 513 s each on 16 vCPUs (AMD EPYC, Intel Xeon)."]}